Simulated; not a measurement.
{"formula": "BaCdPH", "space_group": "R-3m", "property": "spin–orbit splittings at the band edges", "method": {"name": "r²SCAN with spin–orbit coupling", "program": "dft", "known_error": "In our tests on 11 semiconductors with no atom heavier than tellurium, r²SCAN's split-off energies were typically 5% under the measured ones (in Carrier and Wei, arXiv:cond-mat/0403409), while its gaps are usually too narrow, and its spin splittings have had only one test against measurement (Sakano et al., arXiv:1205.3005)."}, "notes": ["The bands, and so the gap, were made self-consistent with spin–orbit coupling, with no atom moved.", "The crystal has an inversion, which with time reversal keeps every level twofold, so no band's spins are split.", "Coordinates of k are in the reciprocal axes of the conventional cell."], "values": {"r²SCAN_gap_without_the_coupling_eV": 1.05, "r²SCAN_gap_with_the_coupling_eV": 1.03, "valence_top_at": "Γ", "conduction_bottom_at": "zone-boundary point k = (0, 0.5, 1)", "valence_spin_splitting_meV": 0, "valence_spin_splitting_coefficient_α_eV_Å": 0, "conduction_spin_splitting_meV": 0, "conduction_spin_splitting_coefficient_α_eV_Å": 0}, "structure": {"cell": {"a": 4.455, "c": 32.524}, "sites": [["Ba", "3a", 0, 0, 0], ["Ba", "3b", 0, 0, 0.5], ["Cd", "6c", 0, 0, 0.2504], ["P", "6c", 0, 0, 0.1034], ["H", "6c", 0, 0, 0.3096]], "relaxed_in": "r²SCAN", "starting_structure": "a calculated one from the Alexandria database"}, "ground_state": {"method": "r²SCAN", "program": "dft", "energy_above_hull_meV_per_atom": 0, "magnetic_order": "none"}, "notes_on_the_results": {"notes": ["Without the coupling, the valence edge at Γ has three levels within 185 meV. With it, the second pair of levels there lies 48 meV lower than the first, and the third 213 meV lower. The closest fit to one threefold level has a split-off energy of 64 meV, with the reverse of the coupling's sign in p orbitals. That doesn't count as a value, since unrelated levels can fit an energy so far under their spread by chance.", "Without the coupling, the conduction edge isn't a threefold level that lies clear of the other bands, so it gets no split-off energy.", "The remaining notes are on the crystal's structure and ground state.", "At its size, the gap in r²SCAN is typically 20 to 40% too narrow, by our tests, and can be under half the real one."]}, "run_times": {"this_property": ["r²SCAN+SOC single point with band energies (8 atoms, 50 k-points, with a search for the band edges over many further k-points): 12 s on 16 vCPUs (Intel Xeon)."]}}